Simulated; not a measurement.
{"formula": "K2SrCdBiSb", "space_group": "Pmc2_1", "property": "electric field gradients and quadrupole couplings", "method": {"name": "r²SCAN+rVV10", "program": "dft", "known_error": "In our tests on 74 crystals, 83 quadrupole couplings of various elements lay typically 10% from the measured ones, and within 25% four times in five, though small ones can be far off."}, "notes": ["The gradients are for atoms at rest. Vzz is the tensor's principal value of largest size. A coupling is the size of eQVzz/h, for the isotope's tabulated quadrupole moment Q (Stone, IAEA, INDC(NDS)-0833, 2021, and for Bi arXiv:2503.19488). A site's number counts its element's sites in the structure's order. The gradients are calculated with harder PAW data than usual, which can change the gradients at elements other than Bi by about a tenth.", "Spin–orbit coupling is left out, which can move the gradients at and beside Bi and Sb. In our tests it moved some heavy elements' by next to nothing, and Bi's in Bi₂Se₃ by over half.", "The remaining notes are on the crystal's structure and ground state.", "The ground state's two gaps alone don't show whether spin–orbit coupling has inverted the bands.", "Without spin–orbit coupling, the gap in r²SCAN+rVV10 of a compound of Pb, Bi or Po can be far wider than the real one, as it is in PbTe and Bi₂Te₃.", "With spin–orbit coupling a gap in r²SCAN+rVV10 is usually too narrow, unless the bands are inverted, so it needn't be nearer the real one than the gap without."], "caution": "Some of these results are doubtful; see the notes after them.", "structure": {"cell": {"a": 4.99, "b": 9.947, "c": 8.213}, "sites": [["K", "2a", 0, 0.1663, 0], ["K", "2b", 0.5, 0.0769, 0.3084], ["Sr", "2a", 0, 0.4554, 0.3415], ["Cd", "2b", 0.5, 0.327, 0.6892], ["Bi", "2a", 0, 0.1812, 0.5865], ["Sb", "2b", 0.5, 0.3918, 0.0564]], "relaxed_in": "r²SCAN+rVV10", "starting_structure": "a calculated one from the Open Quantum Materials Database"}, "values": {"sites": {"K1": {"Vzz_1e21_V_per_m2": -1.46, "asymmetry": 0.63, "isotope": "39K", "quadrupole_coupling_size_MHz": 2.13, "highest_NQR_line_MHz": 1.14}, "K2": {"Vzz_1e21_V_per_m2": 1.63, "asymmetry": 0.37, "isotope": "39K", "quadrupole_coupling_size_MHz": 2.38, "highest_NQR_line_MHz": 1.21}, "Sr": {"Vzz_1e21_V_per_m2": 2.25, "asymmetry": 0.13, "isotope": "87Sr", "quadrupole_coupling_size_MHz": 16.6, "highest_NQR_line_MHz": 2.76}, "Cd": {"Vzz_1e21_V_per_m2": 3.43, "asymmetry": 0.86}, "Bi": {"Vzz_1e21_V_per_m2": -45.0, "asymmetry": 0.64, "Vzz_axis": "at 88° to its shortest bond (to Cd)", "isotope": "209Bi", "quadrupole_coupling_size_MHz": 460, "highest_NQR_line_MHz": 74.0}, "Sb": {"Vzz_1e21_V_per_m2": 20.1, "asymmetry": 0.9, "isotope": "121Sb", "quadrupole_coupling_size_MHz": 264, "highest_NQR_line_MHz": 70.9}}}, "ground_state": {"method": "r²SCAN+rVV10", "program": "dft", "energy_above_hull_meV_per_atom": 0, "magnetic_order": "none"}, "notes_on_the_results": {"notes": ["By Löwdin's projections, Bi's p orbital along the axis of Vzz holds 1.61 electrons, and the two across it 1.45 each on average. These counts move charge from anions to cations, so they compare only between sites with like neighbours, and to about 0.03 electron. In our tests an imbalance of under 0.2 electron followed the gradient poorly.", "Where the asymmetry is near 1, Vzz's sign and axis say little."]}, "run_times": {"this_property": ["r²SCAN+rVV10 single point with electric field gradients (12 atoms, 108 k-points, 800 eV cutoff): 3.0 min on 4 vCPUs (Intel Xeon).", "r²SCAN+rVV10 single point (12 atoms, 108 k-points): 97 s on 4 vCPUs (Intel Xeon).", "Together these used 18 vCPU-minutes."]}}